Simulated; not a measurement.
{"formula": "YPd14Au", "space_group": "P4/mmm", "property": "plasma frequency and Fermi velocity", "method": {"name": "r²SCAN", "program": "The DFT code and BoltzTraP2 26.3.1", "known_error": "In our tests on 28 metals, its plasma frequencies missed the measured ones by 13% in the median and were mostly too high, most of all in the magnets Fe and FeSn, at 1.7 and 2.6 times the measured."}, "notes": ["BoltzTraP2 interpolated the bands from 3600 irreducible k-points. The sums over the Fermi surface are at 300 K, without spin–orbit coupling. The plasma frequency is Drude's, unscreened. All electrons are taken to have one mean free path λ, which isn't calculated. Correlations that make electrons heavier are left out."], "values": {"plasma_frequency_eV": 4.2, "rms_fermi_velocity_1e5_m_per_s": 2.9, "resistivity_times_mean_free_path_1e-16_ohm_m2": 9.83, "lowest_plasma_frequency_eV": 3.75, "highest_plasma_frequency_eV": 4.4, "resistivity_times_mean_free_path_along_best_axis_1e-16_ohm_m2": 9.09, "resistivity_times_mean_free_path_along_worst_axis_1e-16_ohm_m2": 11.7}, "structure": {"cell": {"a": 5.589, "c": 8.002}, "sites": [["Y", "1a", 0, 0, 0], ["Pd", "1b", 0, 0, 0.5], ["Pd", "1d", 0.5, 0.5, 0.5], ["Pd", "2e", 0, 0.5, 0.5], ["Pd", "2f", 0, 0.5, 0], ["Pd", "8r", 0.2513, 0.2513, 0.256], ["Au", "1c", 0.5, 0.5, 0]], "relaxed_in": "r²SCAN", "starting_structure": "a calculated one from the Alexandria database"}, "ground_state": {"method": "r²SCAN", "program": "dft", "energy_above_hull_meV_per_atom": 13, "magnetic_order": "none"}, "notes_on_the_results": {"notes": ["The plasma frequency is 4.40 eV in the ab plane and 3.75 along c, with a root mean square of 4.20. On their own k-mesh, these sums have 1.26 states per eV and atom at the Fermi level.", "The resistivity times λ is 9.09 × 10⁻¹⁶ Ω m² in the ab plane and 11.7 along c, with a harmonic mean of 9.83."]}, "run_times": {"this_property": ["r²SCAN single point with band energies, 36 runs (16 atoms, 245 k-points): from 7 s (bands at 40 k-points) to 43 s (bands at 257 k-points) on 16 vCPUs, summing to 16 min.", "BoltzTraP2, band interpolation and Boltzmann transport, 5 runs (16 atoms): from 7 s (20 bands, 40 irreducible k-points) to 28 s (21 bands, 1,326 irreducible k-points) on 4 vCPUs (AMD EPYC), summing to 71 s.", "BoltzTraP2, band interpolation and Boltzmann transport (16 atoms, 21 bands, 3,600 irreducible k-points): 83 s on 32 vCPUs (AMD EPYC).", "Together these used 5.0 vCPU-hours."]}}